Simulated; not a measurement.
{"formula": "KGdFeO3", "space_group": "Cmcm", "property": "refractive index and optical absorption", "method": {"name": "r²SCAN+U by independent particles, moved to HSE06's gap, without excitons, local fields, phonons or spin–orbit coupling", "program": "dft", "known_error": "We have no test on magnets, and in our tests on 54 other crystals with direct gaps over 1.2 eV, it missed the refractive index measured below the gap by 3% on average."}, "notes": ["In a magnet one shift for all transitions is crude, and those within an ion's own shell, which colour many such crystals, are missing. r²SCAN+U misplaces the f levels of Gd, so the transitions from or to them are unreliable.", "The onsets share the error of HSE06's gap. In our tests on 44 magnetic insulators of 3d metals, HSE06 missed the measured gap, mostly an edge of absorption, by 0.7 eV on average, and was usually too wide.", "The remaining notes are on the crystal's structure and ground state.", "In our tests on oxides, the gap in r²SCAN with a U missed measured ones by 0.5 eV on average, and was about as often too wide as too narrow.", "r²SCAN+U can choose the wrong magnetic order, or give one to a crystal that really has none."], "caution": "The crystal's structure or ground state is in some doubt; see the notes after the results.", "structure": {"cell": {"a": 3.612, "b": 12.443, "c": 9.215}, "sites": [["K", "4c", 0, 0.3032, 0.25], ["Gd", "4a", 0, 0, 0], ["Fe", "4c", 0, 0.5798, 0.25], ["O", "4c", 0, 0.9798, 0.25], ["O", "8f", 0, 0.3881, 0.5496]], "relaxed_in": "r²SCAN+U (U = 2.5 eV on Fe)", "starting_structure": "a calculated one from the Open Quantum Materials Database"}, "values": {"refractive_index_at_long_wavelengths": 1.87, "electronic_permittivity": 3.49, "refractive_index_at_589_nm": 1.92, "refractive_index_at_589_nm_by_polarisation": {"along a": 1.95, "along b": 1.85, "along c": 1.97}, "birefringence_at_long_wavelengths": 0.113, "birefringence_at_589_nm": 0.121, "abbe_number": null, "onset_of_direct_absorption_at_1_per_μm_eV": 3.26, "onset_above_band_gap_eV": 0.85, "onset_of_direct_absorption_at_10_per_μm_eV": 4.52, "direct_absorption_at_589_nm_per_μm": 0, "efficiency_of_an_ideal_solar_cell_0.5_μm_thick_by_direct_absorption_percent": 3.2}, "ground_state": {"method": "r²SCAN+U", "program": "dft", "energy_above_hull_meV_per_atom": 166, "magnetic_order": "ferrimagnetic", "kind_of_order_is_decided_in_this_method": false}, "notes_on_the_results": {"notes": ["Every transition is moved up by 0.54 eV, which makes the least direct gap 2.41 eV, as in HSE06. That is also its band gap.", "The transition across r²SCAN+U's least direct gap, at Γ, is weak: its Kane energy 2|p|²/m is 0.01 eV, as a mean over polarisations (0.00 along a, 0.03 along b and 0.00 along c). The first transition at that point whose mean Kane energy is 1 eV or more lies 1.23 eV higher.", "Direct absorption that is under 1 per μm, but can still matter in a thick piece, begins at the least direct gap of 2.41 eV.", "Some polarisation reaches 1 per μm at 3.13 eV, and at 3.84 eV all of them do, a spread of 0.71 eV. By axis, it is first reached at 3.30 eV along a, 3.13 eV along b and 3.84 eV along c. In between, the strongest absorption falls back to 1.9 per μm, at 3.62 eV.", "Up to 9 eV, the mean ε₂, smoothed by 0.1 eV, has a peak of 3.7 at 8.0 eV.", "The mean index rises by 0.0452 from 656 to 486 nm, for an Abbe number of 20.4, which doesn't count, since the crystal absorbs at or near those wavelengths.", "Sunlight (AM1.5G) offers 7.3 mA/cm² above the band gap of 2.41 eV, of which a film 500 nm thick on a mirror, with no reflection at its front, absorbs 1.7. With only the radiative loss of a perfect absorber with that gap, a film's efficiency would be 3.2%.", "The remaining notes are on the crystal's structure and ground state.", "The lowest calculated mixture of competing phases rests on the fitted energy of Fe, with which that metal's compounds are usually off by 0.1 eV for each of its atoms, and seldom by over 0.3. Alloys and other metal-rich compounds of Fe are left out in r²SCAN+U, and one of them might lower the mixture.", "The magnetic order is undecided, since the lowest states are too close to rank with confidence.", "The gap depends on the order: in r²SCAN+U and on the same k-points, another state, with opposed spins and no net moment, has a gap that is 0.22 eV wider."]}, "run_times": {"this_property": ["HSE06 single point (12 atoms, 48 k-points, spin-polarised): 34 s on 16 vCPUs (Intel Xeon).", "r²SCAN+U single point with independent-particle optics (12 atoms, 192 k-points, 140 bands, k·p interpolation between the k-points, spin-polarised): 4.2 min on 4 vCPUs (Intel Xeon).", "r²SCAN+U single point with independent-particle optics (12 atoms, 192 k-points, 1 k-point for the optics, 53 empty bands, spin-polarised): 2.5 min on 4 vCPUs (Intel Xeon).", "Together these used 36 vCPU-minutes."]}}